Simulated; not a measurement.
{"material": "amorphous AlNbO₄ on monolayer WS₂", "family": "amorphous insulators on monolayer channels", "design": {"channel": "WS2", "host": "Al", "guest": "Nb", "share": 0.5, "nitrogen": 0}, "what": "one periodic stack of amorphous AlNbO₄ and monolayer WS₂, with two interfaces", "formula": "Al20Nb20W12H8O84S24", "method": "A stack is periodic, with one perfect trigonal prismatic sheet of 12 formula units between the two faces of a film of the insulator. The film was melted and quenched alone by the learned potential PET-MAD, with every mass set to 25 u, and four hydrogens on each face, which extra anions balance (two H₂O in an oxide). Restraints kept it within 21 Å, the anions apart, and each hydrogen on an anion near its face. That potential, with D3's dispersion, laid the sheet on the film and set the stack's height. Then r²SCAN+rVV10 relaxed its atoms for up to about eight steps at Γ, and r²SCAN at one other k-point lined up the sheet and the film's middle by the potentials at their atoms. The insulator's edges are medians over 6 cells of the glass alone, which PET-MAD quenched and r²SCAN relaxed. They are from PBE0 with 1/ε∞ of exact exchange, in one snapshot of PET-MAD's zero-point and 300 K vibrations. The sheet is cut from the 2H crystal, as r²SCAN+rVV10 relaxes that. Its edges are the free sheet's in HSE06, each moved as spin–orbit coupling moves r²SCAN's. The code is our DFT code, but for the crystal, the spin–orbit shifts and the glass's ε∞, which are VASP's.", "check_against_measurements": {"summary": "This method failed its check, against 20 barriers for holes by photoemission on MoS₂ and WS₂ of one or more layers. A change of insulator was 1.31 eV off (root mean square), where 0.5 was allowed and predicting no change gives 1.28. The values were 1.0 eV off, and the worst, one each of TiO₂ and ZnO, 2.5 eV. Three changes of channel on silica were 0.95 eV off, against 0.57. Six conduction edges by internal photoemission were from 0.4 eV too low to 1.4 eV too high. These figures are from before hydrogen was tethered to the anions in the melt. The channel's gap, which the barrier for electrons subtracts, is unchecked, as are the density, the permittivity and the bonds.", "properties": {}}, "caveats": ["The barriers rest on the dipoles of the film's faces, which the potential and the assumed amount of hydrogen set, and the standard errors leave that out. The potential feels no long-range field, and nothing keeps a film unpolarised. So a stack's barriers are for the film's middle, between faces whose own can differ by 2 eV. An insulator that is grown on a sheet may meet it quite differently, and its screening of the sheet's gap isn't included.", "A stack has a gap if r²SCAN gives it over 0.3 eV at its one k-point. The others are averaged in, and the mean is unsound if they are the majority.", "By our own rule, a cell is partly crystallised if its cations' strongest Bragg peak is over half a perfect crystal's. Glassy ones have 0.15 to 0.4 of it, and some lie between.", "The hybrid's gaps of these glasses can miss those of real films by about 2 eV either way. Silica's is 9.9 eV against a measured 8.9 (Afanas'ev and Stesmans, 2000).", "The quick quench leaves defects in some films, such as molecules of water, or silicon with under four anions."], "against_photoemission": "This very pair wasn't compared. In the check's Al₂O₃ on monolayer WS₂, the barrier for holes is 0.32 eV above one group's measured value. This design may miss by another amount.", "this_stack": {"electron_barrier_ev": 0.727, "hole_barrier_ev": 3.047, "r2scan_gap_at_one_k_point_ev": 1.875}, "mean_of_all_stacks": {"electron_barrier_ev": 0.404, "hole_barrier_ev": 3.374, "percent_with_a_gap": 100.0}, "partly_crystallised": false, "strongest_bragg_peak_of_the_cations": 0.277, "closest_pair_across_without_hydrogen": {"atoms": "S–O", "angstrom": 2.98}, "hydrogens_on_no_anion": 0, "oxygens_with_two_or_more_hydrogens": 0, "quench_ps": 14.1, "structure_from_learned_potential": {"lattice_angstrom": [[10.97, 0.0, 0.0], [-5.485, 9.5, 0.0], [0.0, 0.0, 24.416]], "sites_fractional": [["W", 0.1305, 0.6383, 0.0619], ["S", 0.7976, 0.3053, 0.9982], ["S", 0.7978, 0.3061, 0.1261], ["W", 0.2976, 0.9719, 0.0611], ["S", 0.9637, 0.6375, 0.9975], ["S", 0.9641, 0.6392, 0.1257], ["W", 0.1305, 0.1392, 0.0616], ["S", 0.7959, 0.8058, 0.9981], ["S", 0.7979, 0.8057, 0.1258], ["W", 0.2964, 0.4716, 0.0631], ["S", 0.9637, 0.1395, 0.9982], ["S", 0.9649, 0.1393, 0.1263], ["W", 0.4635, 0.805, 0.0624], ["S", 0.1304, 0.4706, 0.9985], ["S", 0.1302, 0.4725, 0.1266], ["W", 0.4634, 0.3049, 0.0622], ["S", 0.1306, 0.9727, 0.9973], ["S", 0.1299, 0.9707, 0.1242], ["W", 0.6305, 0.6385, 0.0624], ["S", 0.2971, 0.3068, 0.9986], ["S", 0.297, 0.3048, 0.1264], ["W", 0.7981, 0.973, 0.0624], ["S", 0.4625, 0.6366, 0.9993], ["S", 0.4642, 0.6393, 0.1266], ["W", 0.6308, 0.1398, 0.0626], ["S", 0.298, 0.8047, 0.9976], ["S", 0.2973, 0.8064, 0.1257], ["W", 0.7978, 0.4721, 0.0621], ["S", 0.4655, 0.1396, 0.9981], ["S", 0.4624, 0.1377, 0.1258], ["W", 0.9633, 0.8043, 0.0611], ["S", 0.6307, 0.4718, 0.9984], ["S", 0.6305, 0.4717, 0.1261], ["W", 0.964, 0.3055, 0.0624], ["S", 0.6308, 0.9733, 0.9991], ["S", 0.6307, 0.9727, 0.1263], ["Nb", 0.7695, 0.8132, 0.5775], ["Nb", 0.4437, 0.7363, 0.5295], ["Nb", 0.594, 0.5368, 0.7205], ["Nb", 0.4359, 0.2996, 0.851], ["O", 0.8444, 0.7657, 0.5114], ["O", 0.2625, 0.7306, 0.5312], ["O", 0.5881, 0.7879, 0.8913], ["O", 0.0475, 0.5553, 0.3549], ["Al", 0.2098, 0.313, 0.7623], ["Al", 0.1102, 0.9047, 0.7612], ["Al", 0.1302, 0.6501, 0.7092], ["O", 0.6513, 0.1815, 0.604], ["O", 0.4105, 0.6726, 0.6049], ["Al", 0.4572, 0.617, 0.8631], ["O", 0.2605, 0.1148, 0.2335], ["O", 0.397, 0.5536, 0.4981], ["O", 0.1437, 0.2442, 0.4308], ["Nb", 0.6279, 0.2628, 0.6655], ["Nb", 0.2934, 0.439, 0.4328], ["O", 0.5904, 0.8988, 0.5701], ["O", 0.1373, 0.7306, 0.432], ["O", 0.8971, 0.7913, 0.6186], ["O", 0.5251, 0.4157, 0.7779], ["Nb", 0.4869, 0.4391, 0.5388], ["O", 0.6287, 0.8007, 0.4824], ["O", 0.5164, 0.971, 0.8031], ["O", 0.4259, 0.1473, 0.3246], ["O", 0.8745, 0.3426, 0.4171], ["O", 0.4746, 0.4727, 0.8818], ["O", 0.9763, 0.5348, 0.5242], ["Nb", 0.9706, 0.7842, 0.4608], ["O", 0.294, 0.6054, 0.8819], ["O", 0.2495, 0.5901, 0.6872], ["O", 0.0285, 0.2329, 0.7745], ["O", 0.6132, 0.6234, 0.5647], ["Nb", 0.3964, 0.2261, 0.3982], ["O", 0.3565, 0.3805, 0.5942], ["Nb", 0.2172, 0.7574, 0.3477], ["O", 0.1817, 0.1163, 0.3488], ["O", 0.3965, 0.3411, 0.4714], ["O", 0.3817, 0.5062, 0.2641], ["O", 0.2867, 0.0144, 0.7369], ["O", 0.1663, 0.8676, 0.3079], ["O", 0.8756, 0.0665, 0.443], ["Al", 0.6941, 0.2055, 0.4156], ["O", 0.3136, 0.7157, 0.2974], ["O", 0.726, 0.2445, 0.3388], ["O", 0.0827, 0.6624, 0.8577], ["O", 0.3063, 0.1601, 0.8972], ["Nb", 0.0159, 0.0985, 0.3845], ["O", 0.7483, 0.7111, 0.7356], ["O", 0.4692, 0.8925, 0.4806], ["Al", 0.0456, 0.8025, 0.6482], ["O", 0.8209, 0.085, 0.6918], ["O", 0.8555, 0.0158, 0.3303], ["O", 0.0717, 0.3304, 0.672], ["O", 0.0326, 0.4986, 0.7552], ["O", 0.005, 0.3691, 0.8622], ["Al", 0.617, 0.8931, 0.8269], ["O", 0.4245, 0.1795, 0.6441], ["O", 0.1441, 0.4777, 0.4558], ["O", 0.8445, 0.9977, 0.5471], ["O", 0.0056, 0.9691, 0.7235], ["O", 0.5855, 0.0142, 0.2809], ["O", 0.8059, 0.2231, 0.7889], ["O", 0.3349, 0.5797, 0.3818], ["Nb", 0.6624, 0.9507, 0.3336], ["Nb", 0.1181, 0.5285, 0.8256], ["Al", 0.1169, 0.603, 0.5714], ["O", 0.9833, 0.9144, 0.4086], ["O", 0.0106, 0.1142, 0.8744], ["O", 0.1581, 0.4693, 0.5832], ["O", 0.686, 0.16, 0.49], ["Al", 0.4177, 0.9329, 0.7337], ["Nb", 0.9994, 0.52, 0.4503], ["O", 0.5732, 0.2483, 0.844], ["Al", 0.4037, 0.6229, 0.3144], ["O", 0.0906, 0.671, 0.6325], ["O", 0.1006, 0.9183, 0.8306], ["O", 0.6476, 0.0235, 0.4015], ["Nb", 0.3009, 0.9031, 0.472], ["O", 0.3881, 0.3825, 0.3738], ["O", 0.5682, 0.1455, 0.7287], ["Al", 0.142, 0.081, 0.8583], ["O", 0.9118, 0.3806, 0.2559], ["Al", 0.2708, 0.1231, 0.6851], ["O", 0.4082, 0.9197, 0.6513], ["Al", 0.5226, 0.8407, 0.6415], ["O", 0.578, 0.7607, 0.3274], ["Al", 0.2473, 0.0508, 0.2981], ["Al", 0.3497, 0.01, 0.61], ["O", 0.7355, 0.0672, 0.8692], ["Nb", 0.9151, 0.2682, 0.7184], ["Al", 0.3871, 0.6658, 0.7437], ["Al", 0.5822, 0.1723, 0.2916], ["O", 0.1262, 0.8649, 0.5107], ["O", 0.2674, 0.49, 0.7865], ["O", 0.7751, 0.9448, 0.7889], ["Nb", 0.7214, 0.9938, 0.4895], ["O", 0.2602, 0.222, 0.8079], ["O", 0.5173, 0.8366, 0.7141], ["O", 0.0321, 0.2777, 0.3408], ["O", 0.2601, 0.2757, 0.6983], ["O", 0.8219, 0.3566, 0.6857], ["O", 0.697, 0.8357, 0.6489], ["O", 0.8741, 0.5994, 0.4329], ["O", 0.5737, 0.2675, 0.4175], ["O", 0.5083, 0.7084, 0.801], ["O", 0.0454, 0.7548, 0.7185], ["O", 0.1824, 0.9764, 0.6345], ["O", 0.6373, 0.2845, 0.236], ["O", 0.297, 0.0625, 0.4427], ["Al", 0.626, 0.155, 0.8009], ["Nb", 0.8143, 0.9127, 0.7194], ["Nb", 0.9337, 0.3664, 0.3314], ["O", 0.587, 0.3458, 0.5417], ["O", 0.2759, 0.7538, 0.7576], ["Al", 0.9186, 0.1811, 0.8386], ["O", 0.6381, 0.4449, 0.6663], ["O", 0.4034, 0.0428, 0.5413], ["O", 0.447, 0.5588, 0.6973], ["O", 0.3566, 0.8939, 0.3907], ["Nb", 0.2551, 0.4535, 0.6409], ["Al", 0.5825, 0.1835, 0.539], ["H", 0.8235, 0.365, 0.2388], ["H", 0.1848, 0.0681, 0.2078], ["H", 0.3431, 0.4084, 0.2724], ["H", 0.5834, 0.3245, 0.2219], ["H", 0.7234, 0.0603, 0.9083], ["H", 0.6587, 0.8106, 0.919], ["H", 0.0956, 0.7577, 0.8516], ["H", 0.2917, 0.6667, 0.9098]]}, "structure_after_r2scan": {"lattice_angstrom": [[10.97, 0.0, 0.0], [-5.485, 9.5, 0.0], [0.0, 0.0, 24.416]], "sites_fractional": [["W", 0.1143, 0.6254, 0.0622], ["S", 0.7817, 0.2924, 0.998], ["S", 0.782, 0.2927, 0.1266], ["W", 0.2819, 0.9592, 0.0614], ["S", 0.9476, 0.6246, 0.9976], ["S", 0.9479, 0.6259, 0.1264], ["W", 0.1144, 0.1264, 0.0619], ["S", 0.7801, 0.7923, 0.998], ["S", 0.7816, 0.792, 0.1265], ["W", 0.2807, 0.4589, 0.0631], ["S", 0.9471, 0.1261, 0.9982], ["S", 0.9486, 0.126, 0.1269], ["W", 0.4478, 0.7922, 0.0626], ["S", 0.1145, 0.4585, 0.9983], ["S", 0.1142, 0.4595, 0.1272], ["W", 0.4471, 0.2917, 0.0622], ["S", 0.1142, 0.9593, 0.9973], ["S", 0.1138, 0.9579, 0.1249], ["W", 0.614, 0.6253, 0.0626], ["S", 0.2808, 0.294, 0.9983], ["S", 0.2808, 0.2919, 0.1269], ["W", 0.7816, 0.9595, 0.0628], ["S", 0.4467, 0.6244, 0.9989], ["S", 0.448, 0.6261, 0.1272], ["W", 0.6151, 0.1264, 0.0627], ["S", 0.2815, 0.7913, 0.9976], ["S", 0.281, 0.7929, 0.1264], ["W", 0.7815, 0.4588, 0.0623], ["S", 0.4498, 0.1263, 0.9979], ["S", 0.4472, 0.1247, 0.1263], ["W", 0.9471, 0.7913, 0.0616], ["S", 0.6146, 0.4585, 0.9982], ["S", 0.6141, 0.4584, 0.1265], ["W", 0.9481, 0.2925, 0.0626], ["S", 0.6149, 0.9601, 0.9988], ["S", 0.6146, 0.9592, 0.1271], ["Nb", 0.7762, 0.8348, 0.5791], ["Nb", 0.4627, 0.7409, 0.53], ["Nb", 0.5973, 0.5458, 0.7212], ["Nb", 0.4417, 0.3025, 0.8502], ["O", 0.8663, 0.7662, 0.5277], ["O", 0.276, 0.7294, 0.5274], ["O", 0.5922, 0.7857, 0.8869], ["O", 0.0474, 0.5594, 0.3567], ["Al", 0.2159, 0.3154, 0.7622], ["Al", 0.1198, 0.9053, 0.7618], ["Al", 0.1294, 0.6507, 0.7081], ["O", 0.6544, 0.1946, 0.603], ["O", 0.4159, 0.6854, 0.604], ["Al", 0.4579, 0.617, 0.8597], ["O", 0.2697, 0.0995, 0.2357], ["O", 0.4082, 0.5656, 0.4905], ["O", 0.1512, 0.2461, 0.4308], ["Nb", 0.6267, 0.2676, 0.6663], ["Nb", 0.2918, 0.4415, 0.4295], ["O", 0.6167, 0.9051, 0.5714], ["O", 0.1371, 0.7373, 0.4345], ["O", 0.9016, 0.8277, 0.6327], ["O", 0.5267, 0.4219, 0.7773], ["Nb", 0.4935, 0.4539, 0.5362], ["O", 0.6554, 0.82, 0.4803], ["O", 0.5216, 0.9704, 0.8027], ["O", 0.4252, 0.1459, 0.3292], ["O", 0.8728, 0.3536, 0.4165], ["O", 0.4735, 0.4734, 0.8803], ["O", 0.986, 0.5444, 0.5249], ["Nb", 0.9798, 0.791, 0.4689], ["O", 0.2974, 0.6131, 0.8776], ["O", 0.249, 0.5936, 0.6847], ["O", 0.0346, 0.2367, 0.773], ["O", 0.6074, 0.6463, 0.5594], ["Nb", 0.395, 0.2298, 0.4013], ["O", 0.3653, 0.3906, 0.5915], ["Nb", 0.2237, 0.7488, 0.3493], ["O", 0.174, 0.1118, 0.3486], ["O", 0.3964, 0.3434, 0.4712], ["O", 0.3902, 0.5079, 0.2624], ["O", 0.2942, 0.0125, 0.7358], ["O", 0.172, 0.8657, 0.3165], ["O", 0.8846, 0.0941, 0.4442], ["Al", 0.695, 0.2132, 0.4164], ["O", 0.3143, 0.7163, 0.2933], ["O", 0.7231, 0.2447, 0.34], ["O", 0.0776, 0.6607, 0.8543], ["O", 0.3127, 0.1633, 0.8962], ["Nb", 0.0138, 0.0985, 0.3859], ["O", 0.7607, 0.7136, 0.7357], ["O", 0.4907, 0.9074, 0.4879], ["Al", 0.0478, 0.8096, 0.6474], ["O", 0.8361, 0.0851, 0.6883], ["O", 0.8508, 0.01, 0.3349], ["O", 0.0748, 0.3329, 0.6697], ["O", 0.0323, 0.4966, 0.7525], ["O", 0.0076, 0.3706, 0.8599], ["Al", 0.626, 0.8918, 0.8227], ["O", 0.4243, 0.1849, 0.6451], ["O", 0.1434, 0.479, 0.4542], ["O", 0.8647, 0.0149, 0.5475], ["O", 0.0343, 0.9879, 0.7243], ["O", 0.5804, 0.0119, 0.2845], ["O", 0.8085, 0.2181, 0.7866], ["O", 0.3184, 0.5756, 0.3764], ["Nb", 0.6579, 0.9507, 0.3375], ["Nb", 0.1192, 0.5306, 0.8236], ["Al", 0.1307, 0.6119, 0.5705], ["O", 0.9828, 0.9242, 0.4203], ["O", 0.018, 0.1164, 0.8719], ["O", 0.1666, 0.4747, 0.5821], ["O", 0.6942, 0.1764, 0.4907], ["Al", 0.4186, 0.9351, 0.7348], ["Nb", 0.0025, 0.5278, 0.451], ["O", 0.5794, 0.2516, 0.842], ["Al", 0.4036, 0.6235, 0.3116], ["O", 0.093, 0.6781, 0.6299], ["O", 0.1097, 0.9188, 0.8311], ["O", 0.6506, 0.0309, 0.4048], ["Nb", 0.3133, 0.9035, 0.4734], ["O", 0.3852, 0.3839, 0.3718], ["O", 0.5702, 0.1465, 0.7284], ["Al", 0.1495, 0.0825, 0.8576], ["O", 0.9049, 0.385, 0.2578], ["Al", 0.2651, 0.1203, 0.6858], ["O", 0.4181, 0.9303, 0.6456], ["Al", 0.5279, 0.8491, 0.6419], ["O", 0.5726, 0.7606, 0.332], ["Al", 0.2488, 0.0462, 0.3019], ["Al", 0.3554, 0.0207, 0.6077], ["O", 0.7446, 0.0633, 0.8663], ["Nb", 0.9184, 0.2673, 0.717], ["Al", 0.386, 0.6663, 0.7419], ["Al", 0.5781, 0.1714, 0.2934], ["O", 0.1448, 0.8702, 0.5151], ["O", 0.2698, 0.4924, 0.7846], ["O", 0.7804, 0.9401, 0.7819], ["Nb", 0.7311, 0.0099, 0.4907], ["O", 0.2666, 0.2213, 0.8061], ["O", 0.5081, 0.8379, 0.7132], ["O", 0.0242, 0.2762, 0.3424], ["O", 0.2646, 0.2806, 0.6973], ["O", 0.8206, 0.3528, 0.6862], ["O", 0.6907, 0.8319, 0.6518], ["O", 0.8767, 0.6114, 0.438], ["O", 0.5731, 0.2736, 0.4198], ["O", 0.5143, 0.706, 0.7968], ["O", 0.049, 0.7579, 0.7174], ["O", 0.1871, 0.9806, 0.6327], ["O", 0.6323, 0.288, 0.2398], ["O", 0.2999, 0.0531, 0.4386], ["Al", 0.6295, 0.1545, 0.8001], ["Nb", 0.8363, 0.9143, 0.7145], ["Nb", 0.9305, 0.3694, 0.3324], ["O", 0.6001, 0.3679, 0.5402], ["O", 0.2726, 0.7509, 0.7583], ["Al", 0.9261, 0.1838, 0.837], ["O", 0.6409, 0.4517, 0.6675], ["O", 0.4122, 0.0604, 0.539], ["O", 0.448, 0.563, 0.6948], ["O", 0.3676, 0.872, 0.3963], ["Nb", 0.2582, 0.4548, 0.6412], ["Al", 0.5901, 0.2024, 0.5381], ["H", 0.8166, 0.3692, 0.2402], ["H", 0.2029, 0.0464, 0.2075], ["H", 0.3722, 0.4158, 0.2721], ["H", 0.5699, 0.3074, 0.2189], ["H", 0.7361, 0.0505, 0.9054], ["H", 0.654, 0.8075, 0.9179], ["H", 0.0971, 0.7593, 0.8516], ["H", 0.2967, 0.6746, 0.9058]]}, "definitions": "The barrier for holes is the channel's valence edge less the insulator's, and that for electrons is the insulator's conduction edge less the channel's. By our own rule, the glass's valence edge passes over one filled level for every 20 anions, which in oxides usually puts it 0.2 to 0.7 eV under the highest, and with nitrogen can put it further. Its conduction edge passes over up to as many empty levels that are spread over fewer than ten atoms.", "run_times": ["r²SCAN and HSE06 on the channel in our DFT code, 2 runs (3 to 12 atoms): 22 to 28 s each on 16 vCPUs (AMD EPYC, Intel Xeon).", "melt, quench and vibrations of the glass with PET-MAD, 6 runs (108 atoms): 1,263 to 2,820 s each on 4 vCPUs (AMD EPYC, Intel Xeon).", "r²SCAN relaxation of the glass in our DFT code, 6 runs (108 atoms): 169 to 514 s each on 16 vCPUs (AMD EPYC, Intel Xeon).", "levels of the glass in our DFT code, once with HSE06 and twice with dielectric-dependent PBE0, 6 runs (108 atoms): 266 to 486 s each on 16 vCPUs (AMD EPYC, Intel Xeon).", "melt and quench of the film with PET-MAD, 16 runs (132 atoms): 2,175 to 5,385 s each on 4 vCPUs (AMD EPYC).", "relaxation of the sheet on the film with PET-MAD and D3, 16 runs (168 atoms): 297 to 723 s each on 4 vCPUs (AMD EPYC, Intel Xeon).", "r²SCAN+rVV10 relaxation of the stack in our DFT code, 16 runs (168 atoms): 68 to 136 s each on 16 vCPUs (AMD EPYC, Intel Xeon)."]}